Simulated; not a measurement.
{"formula": "VCo2Ni", "space_group": "R-3m", "property": "Raman spectrum", "method": {"name": "harmonic modes at Γ, from force constants by displacements in r²SCAN", "program": "The DFT code, with our own scripts for the modes and their symmetries", "known_error": "In our tests on 8 metals, half of 23 measured Raman lines were met within 2.1%, but three were 13 to 15% off."}, "notes": ["The lines' areas aren't calculated.", "Scattering by magnons is left out.", "The k-points can move a metal's low modes far: in our tests a denser mesh raised one by half in one metal, and made a large imaginary one real in another.", "The remaining notes are on the crystal's structure and ground state.", "r²SCAN puts the magnetic metals Cr, Fe and Co too low in energy beside many of their compounds, so one that has been made can seem unstable, most of all where that element is among its competing phases.", "r²SCAN can give a metal moments that are too large, or that the real one lacks, and can choose the wrong order."], "caution": "Some of these results are doubtful; see the notes after them.", "values": {"lines_allowed_by_symmetry": 7, "strongest_line_cm-1": null, "strongest_line_percent_of_area": null, "strongest_line_efficiency_1e-9_per_cm_per_sr": null, "total_efficiency_1e-9_per_cm_per_sr": null, "lines": [{"frequency_cm-1": 165, "symmetry": "Eg", "kinetic_energy_and_motion": "Co 75%, V 25%"}, {"frequency_cm-1": 184, "symmetry": "Eg", "kinetic_energy_and_motion": "Co 51%, V 49%"}, {"frequency_cm-1": 212, "symmetry": "Eg", "kinetic_energy_and_motion": "Co 98%"}, {"frequency_cm-1": 213, "symmetry": "A1g", "kinetic_energy_and_motion": "V 69%, Co 31%"}, {"frequency_cm-1": 283, "symmetry": "Eg", "kinetic_energy_and_motion": "Co 76%, V 24%"}, {"frequency_cm-1": 290, "symmetry": "A1g", "kinetic_energy_and_motion": "Co 87%"}, {"frequency_cm-1": 300, "symmetry": "A1g", "kinetic_energy_and_motion": "Co 81%, V 19%"}], "optical_modes_by_where_symmetry_allows_them": {"Raman": "3A1g + 4Eg", "infrared": "5A2u + 7Eu", "neither Raman nor infrared": "2A1u + A2g"}}, "structure": {"cell": {"a": 4.981, "c": 18.209}, "sites": [["V", "3a", 0, 0, 0], ["V", "6c", 0, 0, 0.2159], ["Co", "18h", 0.1628, 0.8372, 0.5559], ["Ni", "9e", 0.5, 0, 0]], "relaxed_in": "r²SCAN", "starting_structure": "a calculated one from the Materials Project"}, "ground_state": {"method": "r²SCAN", "program": "dft", "energy_above_hull_meV_per_atom": 14, "magnetic_order": "ferrimagnetic"}, "notes_on_the_results": {"notes": ["In r²SCAN the crystal has no gap, so any laser would be in resonance.", "A separate calculation of its harmonic spectrum, by frozen waves, found no imaginary mode at its own wavevectors."]}, "run_times": {"this_property": ["r²SCAN finite-difference Γ-point phonons with their ground state (12 atoms, 700 k-points, spin-polarised): 15 min on 16 vCPUs (AMD EPYC)."]}}